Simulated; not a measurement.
{"formula": "Mg4RhPtGe2", "space_group": "P-6m2", "property": "plasma frequency and Fermi velocity", "method": {"name": "r²SCAN", "program": "The DFT code and BoltzTraP2 26.3.1", "known_error": "In our tests on 28 metals, its plasma frequencies missed the measured ones by 13% in the median and were mostly too high, most of all in the magnets Fe and FeSn, at 1.7 and 2.6 times the measured."}, "notes": ["BoltzTraP2 interpolated the bands from 288 irreducible k-points. The sums over the Fermi surface are at 300 K, without spin–orbit coupling. The plasma frequency is Drude's, unscreened. All electrons are taken to have one mean free path λ, which isn't calculated. Correlations that make electrons heavier are left out."], "values": {"plasma_frequency_eV": 4.57, "rms_fermi_velocity_1e5_m_per_s": 9.15, "resistivity_times_mean_free_path_1e-16_ohm_m2": 21.9, "lowest_plasma_frequency_eV": 0.91, "highest_plasma_frequency_eV": 5.57, "resistivity_times_mean_free_path_along_best_axis_1e-16_ohm_m2": 14.9, "resistivity_times_mean_free_path_along_worst_axis_1e-16_ohm_m2": 406}, "structure": {"cell": {"a": 4.321, "c": 8.624}, "sites": [["Mg", "2g", 0, 0, 0.3303], ["Mg", "2h", "1/3", "2/3", 0.1629], ["Rh", "1a", 0, 0, 0], ["Pt", "1d", "1/3", "2/3", 0.5], ["Ge", "1e", "2/3", "1/3", 0], ["Ge", "1f", "2/3", "1/3", 0.5]], "relaxed_in": "r²SCAN", "starting_structure": "a calculated one from the Open Quantum Materials Database"}, "ground_state": {"method": "r²SCAN", "program": "dft", "energy_above_hull_meV_per_atom": 12, "magnetic_order": "none"}, "notes_on_the_results": {"notes": ["The plasma frequency is 5.57 eV in the ab plane and 0.91 along c, with a root mean square of 4.57. On their own k-mesh, these sums have 0.17 states per eV and atom at the Fermi level.", "The resistivity times λ is 14.9 × 10⁻¹⁶ Ω m² in the ab plane and 406 along c, with a harmonic mean of 21.9."]}, "run_times": {"this_property": ["r²SCAN single point with band energies, 2 runs (8 atoms, 405 k-points): 20 s (bands at 64 k-points) and 26 s (bands at 135 k-points) on 4 vCPUs (AMD EPYC).", "r²SCAN single point with band energies, 3 runs (8 atoms, 405 k-points): from 14 s (bands at 320 k-points) to 16 s (bands at 288 k-points) on 16 vCPUs (AMD EPYC), summing to 44 s.", "BoltzTraP2, band interpolation and Boltzmann transport, 3 runs (8 atoms): from 8 s (5 bands, 64 irreducible k-points) to 8 s (6 bands, 288 irreducible k-points) on 4 vCPUs (AMD EPYC), summing to 24 s.", "Together these used 16 vCPU-minutes."]}}